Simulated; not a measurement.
{"formula": "Nb2Ni3Si", "space_group": "P6_3/mmc", "property": "optical response and colour of a metal", "method": {"name": "r²SCAN", "program": "dft", "known_error": "In our tests on 21 metals, its reflectance near 633 nm missed the measured one by 4 percentage points in the median, but by 19 to 28 in copper, TiN and AuAl₂, and in an earlier test by 38 in VN."}, "notes": ["The spectrum is that of independent particles, without local fields or spin–orbit coupling. The free electrons' damping isn't calculated, but taken as 0.1 eV. The transitions between bands are smeared by 0.1 eV, and their lifetimes, which would smooth peaks and dips, are left out.", "A reflectance is a flat surface's at normal incidence, and the colour is that of its mirror reflection in daylight. They and ε are means over polarisations. The film is free-standing and has that mean ε, and the sunlight is AM1.5G. The sphere is far smaller than the wavelength, and a value for a range is a mean over photon energy.", "These are the figures of the magnetic order that is given, and can change much with that order. The plasma energy and colour can be far off if the moments are false.", "The lowest plasmon is taken as the first energy at which ε₁ rises through zero with an ε₂ under 2, or under 5 if that zero is sharp. The strongest peak of energy loss can lie far higher. Over 8 eV ε₁ often grazes zero, so the plasmon can be many eV wide, and another zero could have counted. Its energy hasn't been tested against measurement.", "The remaining notes are on the crystal's structure and ground state.", "r²SCAN can give a metal moments that are too large, or that the real one lacks, and can choose the wrong order."], "values": {"unscreened_plasma_energy_of_free_electrons_eV": 3.19, "least_unscreened_plasma_energy_over_polarisations_eV": 2.8, "polarisation_of_plasmon_and_onset": "along c", "lowest_plasmon_eV": 20.96, "interband_onset_eV": null, "reflectance_percent": {"450 nm": 57, "550 nm": 55, "633 nm": 59, "650 nm": 58}, "permittivity_at_633_nm": {"ε1": -0.48, "ε2": 27}, "interband_ε2": {"0.5 eV": 66, "0.75 eV": 46, "1 eV": 52, "1.25 eV": 45, "1.5 eV": 38, "2 eV": 26, "3 eV": 16, "5 eV": 9.1}, "plasmonic_quality_−ε1/ε2_at_633_nm": 0.02, "colour_CIELAB": {"L*": 80, "a*": 2, "b*": 0, "C*": 2}, "sunlight_absorbed_by_an_opaque_piece_percent": 39, "daylight_through_a_10_nm_film_percent": 18, "width_of_hyperbolic_range_eV": 0.0, "absorption_of_a_small_sphere_in_water_um2_per_um3": {"400 to 700 nm": 12, "700 to 1350 nm": 3.7}, "mean_interband_ε2_from_800_to_2500_nm": 48}, "structure": {"cell": {"a": 4.848, "c": 7.624}, "sites": [["Nb", "4f", "1/3", "2/3", 0.0632], ["Ni", "6h", 0.8314, 0.6628, 0.25], ["Si", "2a", 0, 0, 0]], "relaxed_in": "r²SCAN", "starting_structure": "a calculated one from the Materials Project"}, "ground_state": {"method": "r²SCAN", "program": "dft", "energy_above_hull_meV_per_atom": 9, "magnetic_order": "ferromagnetic"}, "notes_on_the_results": {"notes": ["The free electrons' plasma energy is 3.19 eV (2.8 across c and 3.8 along c). The plasmon is given for light polarised along c, where the crystal conducts best. That polarisation's ε₁ first rises through zero at 1.67 eV, but with an ε₂ of 24 that is too damped to count as a plasmon. The lowest zero that is sharp, or has little loss, is the plasmon at 20.96 eV.", "For light polarised along c, the ε₂ of the transitions between bands is already over 1 at 0.3 eV, the lowest energy that is looked at, so no onset is given. A clear window, in which it stays under 1 just above the plasmon, is looked for only where the plasmon lies under 5 eV.", "At 633 nm, by axis, ε is −3.6 + 29i across c and 5.8 + 23i along c. Depending on the polarisation, it reflects 62% across c and 53% along c, a contrast of 9 points.", "The absorption of a small sphere of it in water has no strong, clear peak between 0.5 and 5 eV, but rises to 58 μm² per μm³ by 5 eV. The sphere's plasmon needs ε₁ near −3.5 and a small ε₂.", "From 0.33 eV to 1.49 eV, ε₁ is negative for one polarisation and positive for another, and that is the widest of several such stretches. But to count as hyperbolic it has to be larger in size than ε₂ in both, and no such range is 0.05 eV wide. Within that stretch it comes nearest at 0.60 eV, where ε is 15 + 45i across c and −20 + 81i along c."]}, "run_times": {"this_property": ["r²SCAN single point with independent-particle optics (12 atoms, 800 k-points, 190 bands, k·p interpolation between the k-points, spin-polarised): 1.8 min on 16 vCPUs (AMD EPYC)."]}}